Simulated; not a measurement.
{"formula": "As2Se3", "space_group": "Pnma", "property": "electric field gradients and quadrupole couplings", "method": {"name": "r²SCAN+rVV10", "program": "dft", "known_error": "In our tests on 74 crystals, 83 quadrupole couplings of various elements lay typically 10% from the measured ones, and within 25% four times in five, though small ones can be far off."}, "notes": ["The gradients are for atoms at rest. Vzz is the tensor's principal value of largest size. A coupling is the size of eQVzz/h, for the isotope's tabulated quadrupole moment Q (Stone, IAEA, INDC(NDS)-0833, 2021). A site's number counts its element's sites in the structure's order."], "caution": "The crystal's structure or ground state is in some doubt; see the notes after the results.", "structure": {"cell": {"a": 11.735, "b": 3.711, "c": 11.447}, "sites": [["As", "4c", 0.0521, 0.25, 0.1738], ["As", "4c", 0.3696, 0.25, 0.9599], ["Se", "4c", 0.0564, 0.25, 0.6239], ["Se", "4c", 0.2081, 0.25, 0.313], ["Se", "4c", 0.3675, 0.25, 0.5557]], "relaxed_in": "r²SCAN+rVV10", "starting_structure": "a calculated one from the Open Quantum Materials Database"}, "values": {"sites": {"As1": {"Vzz_1e21_V_per_m2": -12.1, "asymmetry": 0.09, "Vzz_axis": "at 45° to its shortest bond (to Se)", "isotope": "75As", "quadrupole_coupling_size_MHz": 90.7, "highest_NQR_line_MHz": 45.4}, "As2": {"Vzz_1e21_V_per_m2": -12.9, "asymmetry": 0.21, "Vzz_axis": "towards a neighbouring Se", "isotope": "75As", "quadrupole_coupling_size_MHz": 96.7, "highest_NQR_line_MHz": 48.7}, "Se1": {"Vzz_1e21_V_per_m2": 25.7, "asymmetry": 0.54}, "Se2": {"Vzz_1e21_V_per_m2": 18.4, "asymmetry": 0.16}, "Se3": {"Vzz_1e21_V_per_m2": -43.7, "asymmetry": 0.31}}}, "ground_state": {"method": "r²SCAN+rVV10", "program": "dft", "energy_above_hull_meV_per_atom": 34, "magnetic_order": "none"}, "notes_on_the_results": {"notes": ["By Löwdin's projections, As1's p orbital along the axis of Vzz holds 1.05 electrons, and the two across it 0.87 each on average; As2's p orbital along the axis of Vzz holds 0.99 electrons, and the two across it 0.89 each on average. These counts move charge from anions to cations, so they compare only between sites with like neighbours, and to about 0.03 electron. In our tests an imbalance of under 0.2 electron followed the gradient poorly.", "The remaining notes are on the crystal's structure and ground state.", "The crystal lies 34 meV per atom above another structure of this formula, a measured one (COD 9011471) in space group P2_1/c, whose strongest bonds, judged by their lengths, form layers.", "At its size, the gap in r²SCAN+rVV10 is typically 20 to 40% too narrow, by our tests, and can be under half the real one."]}, "run_times": {"this_property": ["r²SCAN+rVV10 single point with electric field gradients (20 atoms, 90 k-points): 14 s on 16 vCPUs (AMD EPYC).", "r²SCAN+rVV10 single point (20 atoms, 90 k-points): 16 s on 16 vCPUs (AMD EPYC).", "Together these used 8.0 vCPU-minutes."]}}